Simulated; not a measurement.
{"formula": "RbGd2Ag3Te5", "space_group": "Cmcm", "property": "relaxed structure and formation energy", "method": {"name": "r²SCAN+rVV10", "program": "dft"}, "notes": ["A learned potential took the relaxation's first steps, and DFT finished it. No distortion of lower symmetry was looked for, except any that an order of spins or orbitals brings, so the crystal may be unstable against one.", "The values with spin–orbit coupling rest on a further run, with no atom moved and the spins started along c. All the others leave it out.", "The hull is built from a list of measured and predicted phases of these elements, in the same method. Most of those were relaxed by a learned potential and then loosely by DFT, which in a few left the potential's cell as it was.", "In our tests the cohesive energies of 22 transition metals missed by 0.4 eV per atom on average, and a compound carries its elements' errors in proportion.", "A label such as Ag1 counts that element's sites, in the structure's order.", "Our list of phases has no other structure of this formula, so none was compared.", "Its gap is called direct or indirect in the zone of the magnetic cell, which is twice as large as the crystal's primitive cell and folds its bands.", "Without spin–orbit coupling, a narrow gap in r²SCAN+rVV10 of a compound of Sb, Te, Hg or Tl can be too wide as well as too narrow.", "With spin–orbit coupling a gap in r²SCAN+rVV10 is usually too narrow, so it needn't be nearer the real one than the gap without.", "r²SCAN+rVV10 can choose the wrong magnetic order, or give one to a crystal that really has none."], "caution": "Some of these results are doubtful; see the notes after them.", "values": {"formation_energy_eV_per_atom": -1.026, "energy_above_hull_meV_per_atom": 0, "cohesive_energy_eV_per_atom": 3.88, "band_gap_eV": 1.16, "gap_is_direct": true, "least_direct_gap_eV": 1.16, "density_g_per_cm3": 6.76, "volume_Å3_per_atom": 30.42, "magnetic_order": "antiferromagnetic", "kind_of_order_is_decided_in_this_method": true, "net_moment_μB_per_formula_unit": 0.0, "formation_energy_with_spin_orbit_eV_per_atom": -1.019, "band_gap_with_spin_orbit_eV": 1.0, "dimensions_of_bonding": 3, "is_polar": false, "nearest_neighbours_Å": {"Ag–Te": 2.76, "Gd–Te": 3.08, "Rb–Te": 3.67}, "neighbours": {"Rb": "8 Te (2 at 3.67, 4 at 3.75 and 2 at 3.76 Å)", "Ag1": "4 Te (2 at 2.76 and 2 at 2.87 Å) and 4 Gd at 3.68 Å [AgTe₄ tetrahedron]", "Ag2": "4 Te (2 at 2.80, 1 at 2.82 and 1 at 2.90 Å), 1 Ag at 2.89 Å and 2 Gd at 3.63 Å [AgTe₄ tetrahedron, angles 103 to 119°]", "Gd": "6 Te at 3.08 to 3.16 Å and 5 Ag (2 at 3.63, 2 at 3.68 and 1 at 3.78 Å) [GdTe₆ octahedron, angles 82 to 96°]", "Te1": "2 Ag at 2.76 Å (111° apart), 2 Gd at 3.08 Å and 2 Rb at 3.67 Å", "Te2": "2 Ag at 2.80 Å (109° apart), 3 Gd (1 at 3.10 and 2 at 3.16 Å) and 1 Rb at 3.76 Å", "Te3": "3 Ag (1 at 2.82, 1 at 2.87 and 1 at 2.90 Å), 2 Gd at 3.14 Å and 2 Rb at 3.75 Å"}, "lowest_mixture_of_other_formulas": [{"formula": "Ag2Te", "space_group": "P2_1/c", "share_of_atoms": 0.409, "formation_energy_eV_per_atom": -0.081, "structure_is_from": "the Materials Project"}, {"formula": "RbGdTe2", "space_group": "R-3m", "share_of_atoms": 0.364, "formation_energy_eV_per_atom": -1.633, "structure_is_by_analogy": true}, {"formula": "Gd2Te3", "space_group": "Pnma", "share_of_atoms": 0.227, "formation_energy_eV_per_atom": -1.648, "structure_is_from": "the Materials Project"}], "energy_above_that_mixture_meV_per_atom": -24}, "measured": ["Measured at an unlisted temperature: a = 4.548 Å, b = 16.060 Å and c = 18.417 Å (Meng et al., Inorganic Chemistry, 2014; COD 4340030). The relaxed volume is 0.5% smaller. In the measured cell, the relaxed fractional coordinates put every atom within 0.05 Å of its measured place.", "Measured: volume 30.57 Å³/atom (293 K, diffraction)."], "structure": {"cell": {"a": 4.552, "b": 15.953, "c": 18.432}, "sites": [["Rb", "4c", 0, 0.0567, 0.25], ["Ag", "4c", 0, 0.3351, 0.25], ["Ag", "8f", 0, 0.4152, 0.528], ["Gd", "8f", 0, 0.1913, 0.5948], ["Te", "4c", 0, 0.7368, 0.25], ["Te", "8f", 0, 0.1734, 0.0728], ["Te", "8f", 0, 0.44, 0.1236]], "relaxed_in": "r²SCAN+rVV10", "before_relaxation": {"source": "a measured one from the Crystallography Open Database", "space_group": "Cmcm", "cell": {"a": 4.548, "b": 16.06, "c": 18.417}, "sites": [["Rb", "4c", 0, 0.058, 0.25], ["Ag", "4c", 0, 0.3364, 0.25], ["Ag", "8f", 0, 0.415, 0.5303], ["Gd", "8f", 0, 0.1907, 0.5946], ["Te", "4c", 0, 0.7388, 0.25], ["Te", "8f", 0, 0.1749, 0.0731], ["Te", "8f", 0, 0.4395, 0.1223]]}}, "notes_on_the_results": {"notes": ["Through its 4 Te, Ag1 shares edges with 4 Gd, and corners with 6 Ag (Ag–Te–Ag 111 to 163°). Through its 4 Te, Ag2 shares edges with 1 Ag and 3 Gd, and corners with 4 Ag (Ag–Te–Ag 109 to 163°) and 4 Gd. Through its 6 Te, Gd shares edges with 5 Ag and 4 Gd, and corners with 4 Ag and 1 Gd (Gd–Te–Gd 136°). That count leaves out Rb.", "The formation energy is relative to bcc Rb, fcc Ag, ferromagnetic hcp Gd and trigonal Te.", "The relaxed crystal is itself among the listed phases, and the Materials Project or the COD lists a sample in its space group.", "Its band edges weren't searched for again with spin–orbit coupling, so its gap with that may be too wide."], "on_the_method": {"known_error": "On compounds with a large volume per atom in our tests, it missed measured formation enthalpies by 0.06 eV per atom and volumes by 1.7% on average. Its competing phases and elements may have used any of our builds. Put on one zero, their energies agreed within 0.13 meV per atom in nine of ten, but about one magnetic run in fifty ended in another state."}}, "run_times": {"relaxation_and_ground_state": ["r²SCAN+rVV10 single point, 20 runs (spin-polarised): from 13 s (22 atoms, 20 k-points) to 2.1 min (44 atoms, 48 k-points) on 16 vCPUs (AMD EPYC), summing to 12 min.", "r²SCAN+rVV10 relaxation (22 atoms, 20 k-points, spin-polarised, 6 steps): 44 s on 16 vCPUs (AMD EPYC).", "r²SCAN+rVV10 single point with band energies, 3 runs (44 atoms, spin-polarised): from 54 s (6 k-points, bands at 13 k-points) to 2.9 min (48 k-points, bands at 36 k-points) on 16 vCPUs (AMD EPYC), summing to 6.1 min.", "r²SCAN+rVV10+SOC single point with band energies (44 atoms, 6 k-points, bands at 13 k-points): 4.6 min on 16 vCPUs (AMD EPYC).", "Together these used 6.3 vCPU-hours."]}}